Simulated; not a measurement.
{"formula": "Ba2SrS3", "space_group": "Immm", "property": "band gap", "method": {"name": "HSE06, without phonons or spin–orbit coupling, but for the values that name the coupling", "program": "dft", "known_error": "In our tests on 150 semiconductors to which it gave 1 to 4 eV, HSE06 missed the measured gap by 0.3 eV on average, and was up to about 1 eV too narrow in ionic ones."}, "notes": ["Coordinates of k are in the reciprocal axes of the conventional cell."], "caution": "The crystal's structure or ground state is in some doubt; see the notes after the results.", "structure": {"cell": {"a": 4.422, "b": 6.285, "c": 13.319}, "sites": [["Ba", "4i", 0, 0, 0.3328], ["Sr", "2a", 0, 0, 0], ["S", "2d", 0.5, 0, 0.5], ["S", "4j", 0.5, 0, 0.1579]], "relaxed_in": "r²SCAN+rVV10", "starting_structure": "a calculated one from the Alexandria database"}, "values": {"band_gap_eV": 3.18, "gap_type": "indirect", "valence_top_at": "Γ", "conduction_bottom_at": "zone-boundary point k = (0, 0, 1)", "least_direct_gap_eV": 3.34, "least_direct_gap_at": "zone-boundary point k = (0.5, 0, 0.5)", "band_gap_with_spin_orbit_eV": 3.14}, "ground_state": {"method": "r²SCAN+rVV10", "program": "dft", "energy_above_hull_meV_per_atom": 17, "band_gap_eV": 2.57, "magnetic_order": "none"}, "notes_on_the_results": {"notes": ["The gap with spin–orbit coupling is HSE06's, less the 0.04 eV that the coupling takes from the gap in r²SCAN on this structure.", "The remaining notes are on the crystal's structure and ground state.", "Another structure of this formula, one from OQMD in space group P-3m1, lies 5 meV per atom below the crystal."]}, "run_times": {"this_property": ["HSE06 single point with band energies (6 atoms, 48 k-points, bands at 7 k-points): 11 s on 16 vCPUs (AMD EPYC).", "r²SCAN single point, 2 runs (6 atoms): 6 s (48 k-points) and 9 s (192 k-points) on 4 vCPUs (AMD EPYC).", "r²SCAN single point with band energies, 2 runs (6 atoms, 48 k-points): 10 s (bands at 78 k-points) and 10 s (bands at 32 k-points) on 4 vCPUs (AMD EPYC).", "r²SCAN+SOC single point with band energies (6 atoms, 48 k-points, with a search for the band edges over many further k-points): 11 s on 16 vCPUs (AMD EPYC).", "Together these used 8.2 vCPU-minutes.", "Of these, the runs added for a study of the band edges with spin–orbit coupling (methods run: r²SCAN, r²SCAN+SOC) used 5.3 vCPU-minutes.", "A calculation may also rest on runs that weren't added for it."]}}